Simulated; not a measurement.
{"formula": "Rb3NdTm2O6", "space_group": "C2/m", "property": "effective masses", "method": {"name": "r²SCAN without spin–orbit coupling or phonons, as the bare bands' conductivity masses, averaged over each edge's carriers at 300 K", "program": "Our DFT code and BoltzTraP2 26.3.1", "known_error": "We have no test with 4f electrons in the core, and in our tests against HSE06 with spin–orbit coupling, r²SCAN's mean masses were 8% off for the electrons of 12 semiconductors and 13% off for the holes of nine, which were mostly too light."}, "notes": ["A carrier's mass is the harmonic mean over directions.", "The distance to the next band is the least at one k-point, among the states within 0.1 eV of the edge.", "Real 4f levels, which are left out, can lie within the gap, and then take the place of a band edge.", "Coordinates of k are in the reciprocal axes of the conventional cell.", "The remaining notes are on the crystal's structure and ground state.", "Nd and Tm are calculated as trivalent, with their 4f electrons held in the core, so those moments and levels are left out. Their PAW files are pslibrary's, regenerated with an added f projector that was set by agreement with VASP.", "Tm's empty 4f level may really lie below the conduction band, and narrow the gap.", "The gap in r²SCAN is usually too narrow, unless a real 4f level lies inside it."], "structure": {"cell": {"a": 6.045, "b": 10.47, "c": 6.816, "beta": 107.18}, "sites": [["Rb", "2a", 0, 0, 0], ["Rb", "4g", 0, 0.3325, 0], ["Nd", "2d", 0, 0.5, 0.5], ["Tm", "4h", 0, 0.1666, 0.5], ["O", "4i", 0.2096, 0, 0.6758], ["O", "8j", 0.2332, 0.3255, 0.6761]], "relaxed_in": "r²SCAN", "starting_structure": "a calculated one from the Alexandria database"}, "values": {"electron_mass_mₑ": 0.62, "electron_masses_by_direction_mₑ": {"at 18° from the normal to the bc plane": 0.6, "along b": 0.61, "at 18° from c": 0.67}, "electron_density_of_states_mass_mₑ": 1.3, "effective_density_of_conduction_states_at_300_K_per_cm3": 3.6e+19, "conduction_bottom_at": "zone-boundary point k = (0, 1, 0)", "distance_to_the_next_conduction_band_eV": 0.89, "hole_mass_mₑ": 2.9, "hole_masses_by_direction_mₑ": {"at 12° from a": 2.2, "along b": 3.1, "at 12° from the normal to the ab plane": 4.1}, "hole_density_of_states_mass_mₑ": 9.0, "effective_density_of_valence_states_at_300_K_per_cm3": 6.8e+20, "valence_top_at": "Γ", "distance_to_the_next_valence_band_eV": 0.0}, "ground_state": {"method": "r²SCAN", "program": "our DFT code", "energy_above_hull_meV_per_atom": 11, "magnetic_order_without_4f_moments": "none"}, "notes_on_the_results": {"notes": ["Two bands meet at the valence top, to within 5 meV."]}, "run_times": {"this_property": ["Our DFT code, r²SCAN single point with band energies, 5 runs (12 atoms, 48 k-points): from 8 s to 19 s (both of those: bands at 320 k-points) on 16 vCPUs (Intel Xeon), summing to 60 s.", "BoltzTraP2, band interpolation and Boltzmann transport (12 atoms, 7 bands, 584 irreducible k-points): 9 s on 4 vCPUs (AMD EPYC).", "Together these used 17 vCPU-minutes."]}}